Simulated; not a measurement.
{"formula": "Ca2LaInN", "space_group": "P4/mmm", "property": "Bader charges", "method": {"name": "r²SCAN+rVV10, with Bader's analysis of the density", "program": "our DFT code", "known_error": "In our tests on over 100 crystals, our DFT code's and VASP's mean charges of an element differed by 0.01 e in the median, and by about 0.3 e at most, in perchlorates, where our DFT code's match a calculation with all the electrons."}, "notes": ["A Bader charge is not an oxidation state: in a salt it's usually smaller, and in an alloy it also counts how the atoms share the space.", "Our own script averages the atoms' charges, and gives any maximum of the density on a bond between two like atoms of a non-metal or metalloid to those atoms.", "Electrons between the atoms, as in an electride, count as an atom's unless the density has a maximum there."], "caution": "The crystal's structure or ground state is in some doubt; see the notes after the results.", "values": {"mean_charges_e": {"Ca": 1.33, "La": 1.39, "In": -2.09, "N": -1.96}, "mean_basin_volumes_Å3": {"Ca": 15.0, "La": 24.8, "In": 50.1, "N": 18.6}}, "structure": {"cell": {"a": 4.957, "c": 5.034}, "sites": [["Ca", "2e", 0, 0.5, 0.5], ["La", "1a", 0, 0, 0], ["In", "1c", 0.5, 0.5, 0], ["N", "1b", 0, 0, 0.5]], "relaxed_in": "r²SCAN+rVV10", "starting_structure": "a calculated one from the Alexandria database"}, "ground_state": {"method": "r²SCAN+rVV10", "program": "our DFT code", "energy_above_hull_meV_per_atom": 12, "magnetic_order": "ferromagnetic"}, "notes_on_the_results": {"notes": ["The remaining notes are on the crystal's structure and ground state.", "DFT often gives a metal weak moments that the real one lacks, so this one's may not be real."]}, "run_times": {"this_property": ["Our DFT code, r²SCAN+rVV10 single point with Bader charges (5 atoms, 686 k-points, spin-polarised): 56 s on 4 vCPUs (AMD EPYC)."]}}